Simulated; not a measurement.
{"formula": "LaMg9Al3", "space_group": "C2/m", "property": "Bader charges", "method": {"name": "r²SCAN, with Bader's analysis of the density", "program": "our DFT code", "known_error": "In our tests on over 100 crystals, our DFT code's and VASP's mean charges of an element differed by 0.01 e in the median, and by about 0.3 e at most, in perchlorates, where our DFT code's match a calculation with all the electrons."}, "notes": ["Sites are numbered by element in the order of the structure's list, and are given only where an element's atoms differ by 0.05 e or more.", "A Bader charge is not an oxidation state: in a salt it's usually smaller, and in an alloy it also counts how the atoms share the space.", "Our own script averages the atoms' charges, and gives any maximum of the density on a bond between two like atoms of a non-metal or metalloid to those atoms.", "Electrons between the atoms, as in an electride, count as an atom's unless the density has a maximum there."], "structure": {"cell": {"a": 5.733, "b": 14.084, "c": 7.668, "beta": 112.07}, "sites": [["La", "2a", 0, 0, 0], ["Mg", "2c", 0, 0, 0.5], ["Mg", "8j", 0.1042, 0.3907, 0.2133], ["Mg", "8j", 0.1782, 0.1778, 0.3486], ["Al", "2d", 0, 0.5, 0.5], ["Al", "4e", 0.25, 0.25, 0]], "relaxed_in": "r²SCAN", "starting_structure": "a calculated one from the Alexandria database"}, "values": {"mean_charges_e": {"La": 1.08, "Mg": 1.08, "Al": -3.37}, "charges_of_unlike_sites_e": {"Mg1": 0.97, "Mg2": 1.1, "Mg3": 1.09, "Al1": -4.99, "Al2": -2.56}, "mean_basin_volumes_Å3": {"La": 28.7, "Mg": 11.2, "Al": 49.9}, "electrons_outside_the_atoms_per_formula_unit": 0.71}, "ground_state": {"method": "r²SCAN", "program": "our DFT code", "energy_above_hull_meV_per_atom": 36, "magnetic_order": "none"}, "notes_on_the_results": {"notes": ["The density has maxima away from the nuclei, whose 0.71 electrons per formula unit belong to no atom.", "The basins leave out 3% of the cell, where the density is under 0.001 electrons per bohr³ or belongs to no atom."]}, "run_times": {"this_property": ["Our DFT code, r²SCAN single point with Bader charges (13 atoms, 375 k-points): 26 s on 16 vCPUs (AMD EPYC)."]}}